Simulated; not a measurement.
{"title": "CH₃F breaking the Si–O back bond of (*O)₃SiF, on α-cristobalite SiO₂(101) with 4.9 single silanols per nm²", "sort": "cleavage of a back bond", "process": "chemical etching, by neutral molecules or atoms in a vacuum, with no ions, light or solvent", "equation": "(*O)₃SiF + CH₃F(g) → (*O)₂SiF₂ + *OCH₃", "notation": "A star marks an atom that is bound to the rest of the solid, a dot a dangling bond, and (g) one molecule or atom in the gas.", "surface": "α-cristobalite SiO₂(101) with 4.9 single silanols per nm². On the reacting Si atom, F took the place of OH.", "molecules": ["CH₃F, fluoromethane"], "series": [{"series": "A molecule breaks one of a surface atom's bonds (the proton's relay: none; the surface: α-cristobalite SiO₂(101) with 4.9 single silanols per nm²; the site: 1; the bond: to *O (a back bond); the atom's end groups: F; the atom's bonds to the solid: 3)", "what_changes": "the etchant", "here": "CH₃F"}, {"series": "A molecule breaks one of a surface atom's bonds (the etchant: CH₃F; the proton's relay: none; the surface: α-cristobalite SiO₂(101) with 4.9 single silanols per nm²; the site: 1; the atom's end groups: F; the atom's bonds to the solid: 3; the kind of bond: one to the solid)", "what_changes": "the atom's replaced neighbours, and where an atom has unlike bonds the one that breaks", "here": "none, bond to *O (a back bond)"}, {"series": "A molecule breaks one of a surface atom's bonds (the etchant: CH₃F; the proton's relay: none; the atom's end groups: F; the atom's bonds to the solid: 3; the kind of bond: one to the solid)", "what_changes": "the surface and its site", "here": "α-cristobalite SiO₂(101) with 4.9 single silanols per nm²; site 1; (*O)₃SiF; bond to *O (a back bond)"}, {"series": "A molecule breaks one of a surface atom's bonds (the etchant: CH₃F; the proton's relay: none; the surface: α-cristobalite SiO₂(101) with 4.9 single silanols per nm²; the site: 1; the atom's end groups at first: F; the kind of bond: one to the solid; the earlier steps' gas: HF)", "what_changes": "the number of earlier steps on that atom", "here": "0, (*O)₃SiF, bond to *O (a back bond)"}], "method": {"slab": "The slab was cut from the bulk crystal, with two sheets of tetrahedra. Its lowest layers are held at the bulk's places, and their cut bonds are capped with H. Its top was annealed with the learned potential PET-MAD-S 1.6, and r²SCAN+rVV10 then chose among several forms. For this record DFT relaxed all but the 40 held atoms of the slab's 111 (Si₃₂H₁₅O₆₃F), in a periodic cell of 12.86 by 12.86 Å at 99° (1.63 nm²) that is 25 Å high. The cell's sides and the held atoms' places were set beforehand, with our DFT code, another plane-wave PAW code.", "dft": "Plane-wave PAW DFT in VASP 6.6.1, with a cutoff of 500 eV, the Γ point alone, Gaussian smearing of 0.01 eV and a dipole correction. Each gas is one molecule in a box, at the same cutoff. The PAW datasets are VASP's C_GW_new, F_GW_new, H_GW, O_GW_new and Si, whose projectors are applied in real space on slabs. Structures were converged on r²SCAN+rVV10's own forces, to 0.03 eV/Å unless a doubt says otherwise, by our optimiser, in which a learned potential only chooses the next point. Each energy is then a single point from a fresh start, with its total moment held at a whole number. Where a closed shell on a slab had orbitals that polarise easily, or a narrow gap, a start with opposed moments was tried too, and a triplet if that won, if the gap was narrow or, in r²SCAN+rVV10, if one atom had filled and empty levels close together. A molecule with a small gap was tried at other total moments. Other methods began from r²SCAN+rVV10's moments, and on a slab kept an open shell's total. The lowest state is given, and that search can miss a lower one. The values in HSE06-D3(BJ), rev-vdW-DF2 and RPBE are such single points on r²SCAN+rVV10's structures, and not those methods' own minima or saddles. RPBE has no dispersion term, so can put a state that dispersion binds, as it does a large adsorbed molecule, far too high. Short launches in RPBE start each run, seed its spins, and print the charges of r²SCAN+rVV10's orbitals, which they then hold still. Their energies and forces, of which VASP can warn, aren't used. HSE06's exact exchange is on VASP's coarser grid (PRECFOCK = Fast), which by an estimate puts about 1% of such cases off by 0.02 to 0.05 eV, or over 10% of a small value.", "search": "Paths were searched with the potential PET-MAD (PET-MAD-S 1.6, learned from r²SCAN without spin), with D3(BJ) added. From 3 choices of reacting atoms it relaxed 183 poses with the bonds half made, tried to climb from 15 of them to saddles, and drove the bonds from 16 other starts, and found 22 paths, repeats included. 3 of the lowest paths were then tried in DFT. The record gives one that runs downhill from the gas if there is one, and otherwise the lowest, preferring those without side reactions. Each saddle has a negative curvature in DFT, and was followed down on both sides. A lower path, or another reaction altogether, may exist. Any barrier between the gas and the path's start wasn't searched for in DFT. Beside those counts, a second search from 29 new starts, with another learned potential, offered DFT no further path. The lowest product was also sought by a second search, from new starts.", "clusters": "A value “on a cluster” is the slab's in HSE06-D3(BJ), plus the named method's less HSE06-D3(BJ)'s on CH8F2O3Si2, which is cut from each structure around the reacting atoms, with H on its 5 cut bonds. A gas is its own cluster. Those runs are PySCF's, all-electron and scalar-relativistic (X2C), with density fitting and no counterpoise correction. The functionals are in x2c-TZVPPall with added diffuse functions, and the VV10 and rVV10 terms are evaluated on densities that were converged without them. CCSD(T) is on restricted Hartree–Fock orbitals in x2c-TZVPPall, with a frozen core, and without the empty natural orbitals that MP2 and HSE06 hardly fill. MP2 adds those orbitals and the step to x2c-QZVPPall with diffuse functions, without extrapolating. Whatever the cluster leaves out, such as most of a molecule's binding by dispersion, stays the hybrid's. As a test of the cut, the change from r²SCAN+rVV10 to HSE06-D3(BJ) in the barrier differs by 0.05 eV between cluster and slab, or 2% of that value. In six steps of deposition, ωB97M-V's values on a cluster lay a mean 0.07 eV (6%) from its values on the whole slab in our DFT code, mostly binding more, and 0.19 eV (25%) for one adsorption.", "zero_point_terms": "They are harmonic, from the vibrations of 11 atoms at and around the reacting bonds, with all the others held. DFT's are from central differences of 0.03 Å, which soften the turning of an X–H, so that a free H₂'s or HF's reads up to about 200i cm⁻¹. "}, "known_errors": ["Where 17 saddles from the same search were set against experiments, mostly for small molecules on silicon and metals, r²SCAN+rVV10's energy from the gas was off by 0.38 eV on average (70% of their mean size), and too low in 16. Against seven measured activation energies of eliminations from silanes, halodisilanes and germanes in the gas, r²SCAN+rVV10 with zero-point terms was off by 0.18 eV on average (8%), and missed our mark on the changes between like reactions (0.28 eV off, or about 100% of their mean size). On those molecules ωB97M-V (7%) and CCSD(T) (5%) met our marks. The highest step of one atom's removal didn't predict the measured activation energies of eight whole etches of Si and SiO₂, and missed our mark. Three of those, all by halogens or their atoms, had a stage for which no path to a stable product was found, and the other five were off by 0.8 eV on average (about 80%). These checks, and any counts of repeated searches, are from calculations in our DFT code, another code. The quickest 26 of 28 steps that were searched afresh in both codes had the same sort of outcome, though in one a search found only a part of the path. Their r²SCAN+rVV10 barriers and other energies differed by a mean 0.018 eV (under 2%), and by at most 0.05 eV but for two reaction energies (0.13 and 0.28 eV), whose searches probably found different products. The other 2 weren't compared.", "In a random 44 steps with a whole barrier, a harder search from another seed moved that by a mean 0.04 eV (3%), and lowered no highest saddle by over 0.05 eV, but in two it found only a barrier 0.3 or 0.5 eV (5 or 48%) higher. Of eight with a partial or stray path, it lowered one by 1.05 eV (75% of those barriers' mean). Of 11 with no barrier, it gave a saddle in one. ", "Energies are electronic ones, extrapolated to no smearing, with no zero-point, thermal or entropy terms and no spin–orbit coupling. They hold for this slab and coverage, and the slab's size wasn't varied for this case."], "reacting_bonds": {"mechanism_searched": "The reacting Si atom gains F, and the O atom from which it parts gains CH₃.", "site_and_mechanism": "directly", "bonds_to_form": ["Si81–F116", "O85–C112"], "bonds_to_break": ["F116–C112", "Si81–O85"]}, "outcome": "One saddle was found on the path.", "values": [{"quantity": "barrier", "definition": "The energy of the saddle less that of the adsorbed complex. The path itself starts 0.09 eV above the latter, and no barrier between those two was calculated.", "eV": {"r²SCAN+rVV10": 2.74, "CCSD(T) on a cluster": 3.1, "HSE06-D3(BJ)": 3.04, "rev-vdW-DF2": 2.66, "RPBE": 3.05, "ωB97M-V on a cluster": 2.94}, "agreement": "The slab's 3 methods with dispersion span 0.38 eV, or 14% of r²SCAN+rVV10's value.", "zero_point_term_to_add_eV": {"r²SCAN+rVV10": -0.06}}, {"quantity": "saddle's energy from the gas", "definition": "The energy of the saddle less that of the reactants apart. It's negative where the saddle lies below the gas's level.", "eV": {"r²SCAN+rVV10": 2.28, "CCSD(T) on a cluster": 2.69, "HSE06-D3(BJ)": 2.63, "rev-vdW-DF2": 2.24, "RPBE": 2.99, "ωB97M-V on a cluster": 2.53}, "agreement": "The slab's 3 methods with dispersion agree on the sign, and span 0.39 eV, or 17% of r²SCAN+rVV10's value. RPBE, without dispersion, has the same sign as r²SCAN+rVV10.", "zero_point_term_to_add_eV": {"r²SCAN+rVV10": -0.02}}, {"quantity": "reverse barrier", "definition": "The energy of the saddle less that of the path's end.", "eV": {"r²SCAN+rVV10": 2.15, "CCSD(T) on a cluster": 2.47, "HSE06-D3(BJ)": 2.35, "rev-vdW-DF2": 1.94, "RPBE": 1.95, "ωB97M-V on a cluster": 2.3}, "agreement": "The slab's 3 methods with dispersion span 0.41 eV, or 19% of r²SCAN+rVV10's value.", "zero_point_term_to_add_eV": {"r²SCAN+rVV10": -0.09}}, {"quantity": "adsorption energy", "definition": "The energy of the adsorbed complex less that of the reactants apart. It's negative where the gas binds, before it reacts. Only places near the reacting sites were searched.", "eV": {"r²SCAN+rVV10": -0.46, "CCSD(T) on a cluster": -0.41, "HSE06-D3(BJ)": -0.41, "rev-vdW-DF2": -0.42, "RPBE": -0.06, "ωB97M-V on a cluster": -0.41}, "agreement": "The slab's 3 methods with dispersion agree on the sign, and span 0.05 eV, or 11% of r²SCAN+rVV10's value. RPBE, without dispersion, has the same sign as r²SCAN+rVV10.", "zero_point_term_to_add_eV": {"r²SCAN+rVV10": 0.04}}, {"quantity": "reaction energy", "definition": "The energy of the path's end less that of the reactants apart. It's negative where the step releases energy. The product is the minimum in which this path ends, and may not be the lowest.", "eV": {"r²SCAN+rVV10": 0.13, "CCSD(T) on a cluster": 0.22, "HSE06-D3(BJ)": 0.28, "rev-vdW-DF2": 0.3, "RPBE": 1.04, "ωB97M-V on a cluster": 0.23}, "agreement": "The slab's 3 methods with dispersion agree on the sign, and span 0.17 eV, or 131% of r²SCAN+rVV10's value. RPBE, without dispersion, has the same sign as r²SCAN+rVV10.", "zero_point_term_to_add_eV": {"r²SCAN+rVV10": 0.07}}], "rate_constants": {"about": "log₁₀ of rates in s⁻¹ over one saddle at one site, by harmonic transition-state theory. Each takes its method's energies, and r²SCAN+rVV10's quantum vibrations of the atoms that the zero-point terms cover, with those under 50 cm⁻¹ raised to that. The spread is that of the methods with dispersion. It isn't the whole error, since tunnelling, other paths, anharmonic motion and the other atoms' entropy are left out. None is given where a barrier is too low for the theory, or from a molecule that the method binds by under 3kT. They haven't been checked against measurements, and aren't rates of growth or etching.", "tables": [{"of": "From the gas over the saddle. It's for a free site and an ideal gas at 1 Torr, and holds while adsorbed molecules mostly desorb again. None is given where they would mostly fill the site.", "rates": [{"celsius": 25, "log10_per_second": {"r²SCAN+rVV10": -36.8, "CCSD(T) on a cluster": -43.7, "HSE06-D3(BJ)": -42.6, "rev-vdW-DF2": -36.1, "RPBE": -48.7, "ωB97M-V on a cluster": -41.0}, "spread_in_decades": 7.6}, {"celsius": 250, "log10_per_second": {"r²SCAN+rVV10": -20.1, "CCSD(T) on a cluster": -24.1, "HSE06-D3(BJ)": -23.5, "rev-vdW-DF2": -19.7, "RPBE": -26.9, "ωB97M-V on a cluster": -22.5}, "spread_in_decades": 4.4}, {"celsius": 600, "log10_per_second": {"r²SCAN+rVV10": -11.0, "CCSD(T) on a cluster": -13.4, "HSE06-D3(BJ)": -13.0, "rev-vdW-DF2": -10.8, "RPBE": -15.1, "ωB97M-V on a cluster": -12.4}, "spread_in_decades": 2.6}]}, {"of": "From the adsorbed complex over the saddle. The molecule can desorb instead, so this doesn't rank gases by how readily they react.", "rates": [{"celsius": 25, "log10_per_second": {"r²SCAN+rVV10": -33.7, "CCSD(T) on a cluster": -39.9, "HSE06-D3(BJ)": -38.8, "rev-vdW-DF2": -32.4, "RPBE": null, "ωB97M-V on a cluster": -37.1}, "spread_in_decades": 7.5}, {"celsius": 250, "log10_per_second": {"r²SCAN+rVV10": -14.3, "CCSD(T) on a cluster": -17.8, "HSE06-D3(BJ)": -17.2, "rev-vdW-DF2": -13.5, "RPBE": null, "ωB97M-V on a cluster": -16.2}, "spread_in_decades": 4.3}, {"celsius": 600, "log10_per_second": {"r²SCAN+rVV10": -3.8, "CCSD(T) on a cluster": -5.9, "HSE06-D3(BJ)": -5.6, "rev-vdW-DF2": -3.4, "RPBE": null, "ωB97M-V on a cluster": -5.0}, "spread_in_decades": 2.5}]}, {"of": "Backwards from the path's end over the saddle.", "rates": [{"celsius": 25, "log10_per_second": {"r²SCAN+rVV10": -22.2, "CCSD(T) on a cluster": -27.6, "HSE06-D3(BJ)": -25.6, "rev-vdW-DF2": -18.7, "RPBE": -18.8, "ωB97M-V on a cluster": -24.8}, "spread_in_decades": 8.9}, {"celsius": 250, "log10_per_second": {"r²SCAN+rVV10": -7.1, "CCSD(T) on a cluster": -10.1, "HSE06-D3(BJ)": -9.0, "rev-vdW-DF2": -5.0, "RPBE": -5.1, "ωB97M-V on a cluster": -8.5}, "spread_in_decades": 5.1}, {"celsius": 600, "log10_per_second": {"r²SCAN+rVV10": 1.1, "CCSD(T) on a cluster": -0.8, "HSE06-D3(BJ)": -0.1, "rev-vdW-DF2": 2.3, "RPBE": 2.2, "ωB97M-V on a cluster": 0.2}, "spread_in_decades": 3.1}]}]}, "notes": ["A separate search over sites and conformers found no product of this equation alone that lies more than 0.05 eV below this path's."], "states": {"about": "All of these are r²SCAN+rVV10's, unless a key names another method. An atom's number is its place in the cell, and a bonded neighbour is any atom within about 1.3 times the sum of the covalent radii, which at a saddle can be a mere contact. Energies count from the surface before the step, with any arriving gas far away. An imaginary wavenumber is from DFT's curvature along a direction that the optimiser's model gave, so its size is roughly a lower limit. Stiff vibrations are the harmonic ones above 1300 cm⁻¹, of the atoms around the reacting bonds alone. A slab's gap and edges are those of the whole thin slab at its k-points, surface states and underside included, so they aren't the material's own. Where a molecule has no bound empty level, its LUMO is a state of its box. The dipole is the whole cell's, and is positive where its positive end is on top. Bader's charges are from VASP's smooth valence density, in basins that critic2 found, and in tests lay up to 0.23 e from those of our DFT code (about 6% of Si's, and 10% of H's). ", "in_order": [{"state": "the surface before the step", "is": "a minimum", "lengths_Å": {"Si81–O85": 1.61}, "bonded_neighbours_Å": {"Si81": "F111 1.58, O85 1.61, O57 1.61, O78 1.61", "O85": "Si81 1.61, Si61 1.62"}, "bader_charges_e": {"Si81": 3.26, "O85": -1.62}, "gap_eV": {"r²SCAN+rVV10": 6.68, "HSE06-D3(BJ)": 7.75}, "band_edges_from_the_vacuum_eV": {"r²SCAN+rVV10": {"highest_filled": -8.21, "lowest_empty": -1.53}, "HSE06-D3(BJ)": {"highest_filled": -9.15, "lowest_empty": -1.4}}, "dipole_e_Å": -0.08, "angles_deg": {"Si81–O85–Si61": 141}}, {"state": "the arriving gas", "is": "a molecule of CH₃F", "lengths_Å": {"F116–C112": 1.39}, "stiff_vibrations_per_cm": [1467, 1481, 1483, 3018, 3108, 3110], "bonded_neighbours_Å": {"C112": "H115 1.09, H113 1.09, H114 1.09, F116 1.39", "F116": "C112 1.39"}, "bader_charges_e": {"C112": 0.56, "F116": -0.67}, "homo_lumo_gap_eV": {"r²SCAN+rVV10": 8.3, "HSE06-D3(BJ)": 9.04}}, {"state": "the adsorbed complex", "is": "a minimum off the path, the lowest that was found with the gas whole, which may lie at another site", "energy_eV": -0.46, "lengths_Å": {"F116–C112": 1.42, "F116–H102": 1.75, "F116–O98": 2.7}, "stiff_vibrations_per_cm": [1455, 1470, 1480, 3049, 3152, 3169], "bonded_neighbours_Å": {"O98": "H102 0.97, Si74 1.62", "H102": "O98 0.97", "C112": "H115 1.09, H114 1.09, H113 1.09, F116 1.42", "F116": "C112 1.42"}, "bader_charges_e": {"O98": -1.49, "H102": 0.69, "C112": 0.5, "F116": -0.68, "sum over the atoms from the gas": 0.01}, "gap_eV": {"r²SCAN+rVV10": 6.76, "HSE06-D3(BJ)": 7.84}, "dipole_e_Å": -0.1}, {"state": "the path's start", "is": "a minimum", "energy_eV": -0.37, "lengths_Å": {"Si81–F116": 3.68, "O85–C112": 3.64, "F116–C112": 1.41, "Si81–O85": 1.61}}, {"state": "the saddle", "is": "a saddle", "energy_eV": 2.28, "lengths_Å": {"Si81–F116": 1.71, "O85–C112": 2.19, "F116–C112": 2.09, "Si81–O85": 1.74}, "angles_deg": {"C112–F116–Si81": 107, "O85–Si81–F116": 81, "F116–C112–O85": 63, "Si81–O85–C112": 101}, "imaginary_wavenumber_per_cm": 455, "stiff_vibrations_per_cm": [1413, 1449, 3112, 3297, 3314], "bonded_neighbours_Å": {"Si81": "O78 1.63, O57 1.66, O85 1.74, F111 1.68, F116 1.71", "O85": "Si61 1.63, Si81 1.74", "C112": "H114 1.08, H115 1.08, H113 1.08", "F116": "Si81 1.71"}, "bader_charges_e": {"Si81": 3.28, "O85": -1.49, "C112": 0.05, "F116": -0.77, "sum over the atoms from the gas": -0.13}, "gap_eV": {"r²SCAN+rVV10": 3.06, "HSE06-D3(BJ)": 4.31}, "dipole_e_Å": 0.16}, {"state": "the path's end", "is": "a minimum", "energy_eV": 0.13, "lengths_Å": {"Si81–F116": 1.57, "O85–C112": 1.44, "F116–C112": 2.62, "Si81–O85": 2.76}, "stiff_vibrations_per_cm": [1473, 1477, 1500, 3027, 3107, 3133], "bonded_neighbours_Å": {"Si81": "F116 1.57, F111 1.60, O57 1.60, O78 1.61", "O85": "C112 1.44, Si61 1.62", "C112": "H113 1.09, H115 1.09, H114 1.09, O85 1.44", "F116": "Si81 1.57"}, "bader_charges_e": {"Si81": 3.26, "O85": -1.37, "C112": 0.47, "F116": -0.83, "sum over the atoms from the gas": -0.25}, "gap_eV": {"r²SCAN+rVV10": 6.11, "HSE06-D3(BJ)": 7.11}, "dipole_e_Å": 0.07}]}, "structures": {"about": "Positions in Å of the reacting groups and the atoms that hold them, with the vacuum along +z. The minima and saddles are r²SCAN+rVV10's. The slab is periodic in its plane, so two bonded atoms may be printed a cell apart.", "the path's start": "O57 5.30 11.12 11.65; Si61 7.43 14.05 11.86; O78 3.78 13.13 12.40; Si81 5.12 12.30 12.74; O85 6.39 13.29 12.83; F111 4.96 11.63 14.16; C112 4.31 14.92 15.34; H113 3.94 15.87 15.72; H114 4.59 15.00 14.30; H115 5.14 14.56 15.95; F116 3.27 13.97 15.45", "the saddle": "O57 5.48 11.36 11.64; Si61 7.34 14.03 11.84; O78 3.68 13.11 12.46; Si81 4.96 12.22 12.96; O85 6.28 13.35 12.87; F111 4.27 10.83 13.61; C112 5.91 14.58 14.65; H113 5.17 15.09 14.05; H114 6.96 14.77 14.45; H115 5.65 14.29 15.65; F116 5.00 12.70 14.60", "the path's end": "O57 5.45 11.23 11.71; Si61 7.50 14.25 11.79; O78 3.64 12.92 12.52; Si81 4.62 11.74 12.98; O85 6.49 13.77 12.96; F111 3.78 10.47 13.45; C112 6.89 14.12 14.30; H113 5.99 14.39 14.86; H114 7.57 14.98 14.30; H115 7.38 13.27 14.77; F116 5.35 12.00 14.34"}, "run_times": ["search for the lowest product with the learned potential PET-MAD and D3(BJ) (116 atoms): 587 s on 16 vCPUs (AMD EPYC).", "search for the step's paths with the learned potential PET-MAD and D3(BJ) (116 atoms): 5,328 s on 16 vCPUs (AMD EPYC).", "starts for a second search with the learned potential PET-MAD and D3(BJ) (116 atoms): 437 s on 8 vCPUs (AMD EPYC).", "searches for saddles and their ends with a learned potential, and not DFT (116 atoms): 63 s on one shared H100.", "first guesses at the step's saddles with the learned potential PET-MAD and D3(BJ) (116 atoms): 551 s on 16 vCPUs (AMD EPYC).", "relaxations with a learned potential, and not DFT (116 atoms): 51 s on one shared H100.", "checks of the proposed structures with the learned potential PET-MAD and D3(BJ) (116 atoms): 59 s on 8 vCPUs (AMD EPYC).", "single points of a molecule or a capped cluster in HSE06-D3(BJ), ωB97M-V, r²SCAN+rVV10, in a triple-zeta basis, in PySCF, 5 runs (5 to 16 atoms): 17 to 134 s each on 8 vCPUs (AMD EPYC, Intel Xeon).", "CCSD(T) of a molecule or a capped cluster in a triple-zeta basis, with MP2 in a quadruple-zeta one, in PySCF, 2 runs (5 to 11 atoms): 13 to 143 s each on 8 vCPUs (AMD EPYC).", "CCSD(T) of a molecule or a capped cluster in a triple-zeta basis, with MP2 in a quadruple-zeta one, in PySCF, 3 runs (16 atoms): 257 to 380 s each on 16 vCPUs (AMD EPYC, Intel Xeon)."]}